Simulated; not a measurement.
{"formula": "Ag5AuSn", "space_group": "C2/c", "property": "electric field gradients and quadrupole couplings", "method": {"name": "r²SCAN", "program": "dft", "known_error": "These runs use's own PAW data, which differ from the ground state's."}, "notes": ["The gradients are for atoms at rest. Vzz is the tensor's principal value of largest size. A coupling is the size of eQVzz/h, for the isotope's tabulated quadrupole moment Q (Stone, IAEA, INDC(NDS)-0833, 2021). A site's number counts its element's sites in the structure's order.", "Spin–orbit coupling is left out, which can move the gradients at and beside Au and Sn. In our tests it moved some heavy elements' by next to nothing, and Bi's in Bi₂Se₃ by over half."], "caution": "Some of these results are doubtful; see the notes after them.", "structure": {"cell": {"a": 6.675, "b": 7.847, "c": 10.509, "beta": 107.48}, "sites": [["Ag", "4e", 0, 0.6472, 0.25], ["Ag", "8f", 0.1006, 0.0359, 0.644], ["Ag", "8f", 0.1773, 0.3988, 0.5453], ["Au", "4c", 0.25, 0.25, 0], ["Sn", "4e", 0, 0.285, 0.25]], "relaxed_in": "r²SCAN", "starting_structure": "a calculated one from the Alexandria database"}, "values": {"sites": {"Ag1": {"Vzz_1e21_V_per_m2": -4.98, "asymmetry": 0.44}, "Ag2": {"Vzz_1e21_V_per_m2": -2.19, "asymmetry": 0.39}, "Ag3": {"Vzz_1e21_V_per_m2": 3.31, "asymmetry": 0.97}, "Au": {"Vzz_1e21_V_per_m2": 13.1, "asymmetry": 0.74, "Vzz_axis": "at 68° to its shortest bond (to Ag)", "isotope": "197Au", "quadrupole_coupling_size_MHz": 173, "highest_NQR_line_MHz": 94.3}, "Sn": {"Vzz_1e21_V_per_m2": 18.8, "asymmetry": 0.27}}}, "ground_state": {"method": "r²SCAN", "program": "dft", "energy_above_hull_meV_per_atom": 87, "magnetic_order": "none"}, "notes_on_the_results": {"notes": ["By Löwdin's projections in the DFT code, Au's d orbitals hold 9.81 electrons, and dxy + dx²−y² − (dxz + dyz)/2 − dz² is −0.01, with z along the axis of Vzz. These counts move charge from anions to cations, so they compare only between sites with like neighbours, and to about 0.03 electron. A positive imbalance makes Vzz more positive, but uneven p orbitals, which aren't counted, often outweigh it.", "The gradient at Au is less sure than the known error says. Those of linear gold(I) were 11 to 38% too small, and those of square-planar gold(III) up to 1.9 mm/s off, most of all where the measured one is near zero.", "At Ag1, Ag2, Ag3 and Sn, a coarser mesh of k-points may change the gradient by up to a quarter, or by 0.04 × 10²¹ V/m² where it is small.", "Where the asymmetry is near 1, Vzz's sign and axis say little."]}, "run_times": {"this_property": ["r²SCAN single point with electric field gradients (14 atoms, 768 k-points): 79 s on 16 vCPUs (Intel Xeon).", "r²SCAN single point with electric field gradients on a coarser k-mesh as a check (14 atoms, 384 k-points): 3.3 min on 4 vCPUs (Intel Xeon).", "r²SCAN single point (14 atoms, 384 k-points): 69 s on 16 vCPUs (Intel Xeon).", "Together these used 53 vCPU-minutes."]}}